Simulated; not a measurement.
{"formula": "SnSe", "space_group": "Pnma", "property": "point defect", "of": {"defect": "Sn vacancy"}, "method": {"name": "r²SCAN+rVV10 supercell at one k-point, searched from several starting structures in PBEsol, corrected for its size, and set against HSE06's band edges, with the energies of the states that are stable or nearly so from a larger supercell of 96 atoms", "program": "VASP 6.6.1, with our DFT code for the band edges and the permittivity, and pydefect 0.10.1 for the correction", "known_error": "This sort of defect wasn't checked systematically, but donors' levels deeper than 0.1 eV were 0.4 eV from measured ones on average, and anion vacancies' 0.6 eV; formation energies were 0.5 eV off for Schottky and Frenkel pairs, nearly all in halides, and a like calculation of neutral oxygen vacancies was 0.8 eV off; those tests had no larger supercell."}, "notes": ["Charges from +2 to −2 were calculated, in a supercell of 48 atoms whose images lie 10.0 Å apart. There, at one mean-value k-point, away from Γ, VASP relaxed 27 defect structures with PBEsol, and then, with r²SCAN+rVV10, the best at each charge that the defect held. A relaxation stops, often at its first step in the second functional, once it is predicted to gain under 4 meV more in the first or 8 meV in the second, and that gain is counted. One that runs out of steps may have up to 50 meV left. The size correction (after Kumagai and Oba) uses a static permittivity of 26 to 37 by axis.", "At a charge of 0 or above, the vacancy's holes can bond the anions around it in many ways. So further starting structures brought those anions together, or moved one towards the empty site. The most promising new structures, if any, were also relaxed in r²SCAN+rVV10, and count where it finds them clearly lower. A still lower one isn't ruled out.", "Only the nearest neighbours are listed, so longer bonds may be left out."], "caution": "Some of these results are doubtful; see the notes after them.", "values": {"host_band_gap_eV": 1.04, "stable_charges": [0, -1, -2], "transition_levels": [{"charges": "0/-1", "above_valence_band_eV": 0.01, "below_conduction_band_eV": 1.04, "kind": "shallow acceptor"}, {"charges": "-1/-2", "above_valence_band_eV": 0.02, "below_conduction_band_eV": 1.02, "kind": "shallow acceptor"}], "formation_energy_with_fermi_level_at_valence_band_top_eV": {"+2": 1.7, "0": 1.56, "-1": 1.57, "-2": 1.59}, "formation_energy_with_fermi_level_in_mid_gap_eV": 0.55, "growth_for_these_energies": {"favours_the_defect": "most", "chemical_potentials_from_elements_at_0_K_eV": {"Sn": -0.58}, "in_equilibrium_with": ["solid SnSe₂ from the Materials Project"]}, "opposite_growth": {"chemical_potentials_from_elements_at_0_K_eV": {"Sn": 0.0}, "in_equilibrium_with": ["elemental Sn"], "adds_to_formation_energy_eV": 0.58}}, "structure": {"cell": {"a": 11.528, "b": 4.121, "c": 4.577}, "sites": [["Sn", "4c", 0.1179, 0.25, 0.1162], ["Se", "4c", 0.3536, 0.25, 0.0145]], "relaxed_in": "r²SCAN+rVV10", "starting_structure": "a calculated one from the Materials Project"}, "ground_state": {"method": "r²SCAN+rVV10", "program": "our DFT code", "energy_above_hull_meV_per_atom": 0, "magnetic_order": "none"}, "notes_on_the_results": {"notes": ["Aligned by the mean electrostatic potential, HSE06's valence-band top lies 0.12 eV below r²SCAN+rVV10's, and its conduction-band bottom 0.06 eV above r²SCAN+rVV10's, whose gap is 0.87 eV with the supercell's settings. These values leave out spin–orbit coupling, which narrows the ground state's gap by 0.03 eV. Unless it is said below, a deep level stays put while those edges move, so its depth changes by that edge's shift.", "With r²SCAN+rVV10, VASP also relaxed the states that are stable or nearly so in a larger supercell, of 96 atoms whose images lie 14.7 Å apart, and corrected them likewise. That changed their energies by +0.03 eV at +2, +0.15 eV at 0 and −0.08 eV at −2. The results include those changes, while the structures and any other state's energy are the first cell's. Counting from the valence-band top, the first cell alone gave (0/−2) at 0.04 eV.", "The level (0/−1) is shallow: no deeper state of its hole was found by a search that began in PBEsol, and a hydrogen-like model with a calculated band mass of 0.38 free-electron masses binds it by under 0.01 eV. The level (−1/−2) is shallow: no deeper state of its hole was found by a search that began in PBEsol, and a hydrogen-like model with a calculated band mass of 0.38 free-electron masses binds it by roughly 0.022 eV. No positive state was found to be stable in the gap (though the crossing (+2/−2) lies only 0.03 eV inside the valence band).", "At a charge of −2, its 3 nearest Se (at first 2.77 Å away) move about 0.05 Å outwards.", "At a charge of +2 it or the atoms near it can rearrange, but the best such structure that was found misses being stable by 0.14 eV where it comes nearest: one Se atom nearby moves 2.5 Å, into the empty site, and then has 2 Se at 2.38 to 2.41 Å.", "With the Fermi level at the valence-band top, the formation energy is 2.08 eV at a charge of +1. By these runs that charge is never stable, and in a larger cell the defect may not keep it.", "With the Fermi level less than 0.25 eV below the conduction-band bottom its energy is below zero, so it would form until it had pushed the Fermi level back.", "The remaining notes are on the crystal's structure and ground state.", "At its size, the gap in r²SCAN+rVV10 is typically 20 to 40% too narrow, by our tests, and can be under half the real one."]}, "run_times": {"this_property": ["Our DFT code, r²SCAN single point, 2 runs (8 atoms): 13 s (192 k-points) and 19 s (48 k-points) on 4 vCPUs.", "Our DFT code, r²SCAN single point with band energies, 4 runs (8 atoms): from 7 s (96 k-points, bands at 4 k-points) to 11 s (48 k-points, bands at 50 k-points) on 4 vCPUs, summing to 35 s.", "Our DFT code, HSE06 single point with band energies (8 atoms, 72 k-points, bands at 7 k-points): 93 s on 16 vCPUs (AMD EPYC).", "Our DFT code, r²SCAN DFPT Γ-point phonons, permittivity and Born charges with their ground state (8 atoms, 100 k-points, 440-point k-mesh for the density and further k-points of its own for the field's response): 1.7 min on 16 vCPUs (AMD EPYC).", "pydefect, finite-size charge corrections, 23 runs: 2 to 3 s each on 4 vCPUs (AMD EPYC), summing to 62 s.", "Its runs, timed or not, include those on the perfect crystal, and any on an element, but not those behind its hull of competing phases."]}}